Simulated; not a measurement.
{"formula": "Ti2O3", "space_group": "C2/m", "property": "band gap", "method": {"name": "HSE06, without phonons or spin–orbit coupling", "program": "dft", "known_error": "In our tests on seven magnetic oxides of Ti or V, HSE06's gap was 0.9 to 2.2 eV wider than the measured one."}, "notes": ["Whether the gap is direct is judged in the zone of the magnetic cell, which is twice as large as the crystal's primitive cell and folds its bands.", "HSE06 can hold up moments and open a false gap in a compound that is really a metal, as many with one d electron or a mixed valence are.", "The remaining notes are on the crystal's structure and ground state.", "r²SCAN+U can choose the wrong magnetic order, or give one to a crystal that really has none.", "A U can give moments to a compound with one d electron that really has none, as it does the metal SrVO₃, and VO₂, whose ions really pair.", "With a U, an order of the d orbitals can distort a crystal far more than it really does."], "values": {"band_gap_eV": 1.9, "gap_type": "indirect, but nearly direct", "least_direct_gap_eV": 1.93, "sizes_of_the_largest_moments_within_atomic_spheres_μB": {"Ti": 0.66}}, "measured": ["Measured on Ti2O3 (corundum, R-3c): band gap 0.2 eV (298 K).", "Measured on Ti2O3 (R-3c): band gap 0.1 eV.", "Measured on Ti2O3 (corundum): band gap 0.1 eV (approximate, low-temperature semiconducting phase)."], "structure": {"cell": {"a": 9.679, "b": 2.907, "c": 6.994, "beta": 92.84}, "sites": [["Ti", "2a", 0, 0, 0], ["Ti", "2c", 0, 0, 0.5], ["Ti", "4i", 0.2467, 0, 0.2656], ["O", "4i", 0.1018, 0, 0.7546], ["O", "4i", 0.3548, 0, 0.5506], ["O", "4i", 0.3587, 0, 0.9141]], "relaxed_in": "r²SCAN+U (U = 1.4 eV on Ti)", "starting_structure": "a calculated one from the Open Quantum Materials Database"}, "ground_state": {"method": "r²SCAN+U", "program": "dft", "energy_above_hull_meV_per_atom": 57, "band_gap_eV": 1.03, "magnetic_order": "antiferromagnetic"}, "notes_on_the_results": {"notes": ["The remaining notes are on the crystal's structure and ground state.", "The crystal's relaxation began in space group Fdd2 with 10 atoms in the primitive cell, and didn't keep that symmetry.", "The crystal lies 57 meV per atom above another structure of this formula, one from OQMD in space group Immm.", "Another structure of this formula, one from the Materials Project in space group C2/c, lies 45 meV per atom below the crystal."]}, "run_times": {"this_property": ["HSE06 single point with band energies (20 atoms, 48 k-points, bands at 5 k-points, spin-polarised): 1.7 min on 16 vCPUs (Intel Xeon)."]}}